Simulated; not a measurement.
{"formula": "Ba4Nb3O12", "space_group": "P6_3mc", "property": "lattice thermal conductivity", "of": {"temperature_K": 300}, "method": {"name": "harmonic phonons by finite displacements in r²SCAN", "program": "Our DFT code for the forces and phonopy 4.13 for the interpolation, with our own scripts for the force constants and sums", "known_error": "In our tests of r²SCAN, 11 of 136 crystals with a measured structure had an imaginary mode, and in 7 crystals whose lowest mode was at 20i to 73i cm⁻¹, VASP's lay within 9 cm⁻¹ of it."}, "notes": ["The electrons are smeared by 0.15 eV, which weakens any anomaly that comes from the Fermi surface.", "The k-points can move a metal's low modes far: in our tests a denser mesh raised one by half in one metal, and made a large imaginary one real in another.", "The spectrum is that of this magnetic state, and weak moments that the real metal lacks could hide an instability.", "The remaining notes are on the crystal's structure and ground state.", "Without a U, r²SCAN can turn an insulating oxide or halide with moments into a metal.", "r²SCAN can give a metal moments that are too large, or that the real one lacks, and can choose the wrong order."], "caution": "Some of these results are doubtful; see the notes after them.", "values": {"conductivity_W_per_m_K": null}, "structure": {"cell": {"a": 5.837, "c": 19.18}, "sites": [["Ba", "2a", 0, 0, 0], ["Ba", "2b", "1/3", "2/3", 0.137], ["Ba", "2b", "1/3", "2/3", 0.362], ["Ba", "2b", "1/3", "2/3", 0.7364], ["Nb", "2a", 0, 0, 0.295], ["Nb", "2b", "1/3", "2/3", 0.5569], ["Nb", "2b", "1/3", "2/3", 0.9284], ["O", "6c", 0.1632, 0.8368, 0.2509], ["O", "6c", 0.1701, 0.8299, 0.8689], ["O", "6c", 0.1765, 0.8235, 0.6073], ["O", "6c", 0.4974, 0.5026, 0.9859]], "relaxed_in": "r²SCAN", "starting_structure": "a calculated one from the Materials Project"}, "ground_state": {"method": "r²SCAN", "program": "our DFT code", "energy_above_hull_meV_per_atom": 84, "magnetic_order": "ferromagnetic", "kind_of_order_is_decided_in_this_method": false}, "notes_on_the_results": {"notes": ["No conductivity was calculated, since the Boltzmann equation needs every phonon to be real.", "There are imaginary modes at 2 of the 4 wavevectors that were calculated. The lowest calculated mode is 31i cm⁻¹ at Γ. It has 100% of its kinetic energy on O, and moves the atoms mostly perpendicular to c. O moves furthest. So in r²SCAN the crystal would distort at 0 K, but that functional can invent such a mode in a magnetic metal. In our test it gave a stable ferromagnet (hcp Co) a mode of about 250i cm⁻¹ in two codes, where PBEsol has a real one at 266 cm⁻¹.", "The remaining notes are on the crystal's structure and ground state.", "The magnetic order is undecided, since a rougher run with opposed spins, which are slight within the atomic spheres, ended near or below parallel spins and wasn't followed up.", "The ground state's Fermi level lies about 0.2 eV below a gap of about 3.3 eV, with 2 holes between them for every 38 atoms."]}, "run_times": {"this_property": ["Our DFT code, r²SCAN single point, 149 runs (spin-polarised): from 78 s to 9.1 min (both of those: 38 atoms, 256 k-points) on 16 vCPUs, summing to 11 h.", "Our DFT code, r²SCAN single point, 15 runs (76 atoms, 128 k-points, spin-polarised): 6.1 to 10 min each on 32 vCPUs (AMD EPYC), summing to 1.8 h.", "phonopy, phonon spectrum and thermal properties from given force constants (38 atoms): 3 s on 4 vCPUs (AMD EPYC).", "phonopy, phonon density of states from given force constants (38 atoms): 2 s on 4 vCPUs (AMD EPYC).", "Together these used 228 vCPU-hours."]}}